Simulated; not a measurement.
{"material": "amorphous SiO₂", "defect": "Pd in place of Si", "method": "These results are calculated by density functional theory, in the hybrid HSE06 unless a key names another functional. The film is modelled by 6 periodic cells, with no surface, which were chosen from 12 for a low energy, a wide gap and few dangling bonds. First the learned potential PET-MAD-S 1.6 quenched them from the melt at about 80 K/ps, with springs to keep hot anions from pairing. r²SCAN then aged each by keeping whichever of over 100 local disturbances lowered it, and r²SCAN+rVV10 relaxed it to zero stress. Plain r²SCAN then relaxed its atoms once more. Each site is a random Si atom of a cell. The film only relaxes about the defect, and isn't melted or annealed with it, so an impurity that was there during growth may be bonded otherwise. Our plane-wave PAW DFT code relaxed each charge at fixed volume and spin, first in r²SCAN (500 eV) from distorted starts and from the neighbouring charges' structures, and then in HSE06 (450 eV) from the best of those, at the k-point (¼, ¼, ¼), with Γ too for the band edges. Spin–orbit coupling and zero-point motion are left out. Charged cells have Kumagai and Oba's correction, and vertical levels that of Gake et al., both in our own code, with the film's dielectric constants from perturbation theory in r²SCAN, at Γ in one to three of its cells.", "known_error": "In our tests, mostly on vacancies, H and main-group guests in oxides and nitrides, a site's thermodynamic level in HSE06 moved by 0.05 eV in VASP at the same structures (root mean square), by 0.2 in a cell four times as large, and by 0.2 with 60% more starts, which moved a mean of six sites by 0.1. Most hardly moved, and a few by 1 eV or more. Those starts moved HSE06's vertical levels by 0.4 eV, and formation energies in both HSE06 and r²SCAN by 0.2, apart from two sites in Si₃N₄. Where we compared them, HSE06's gaps of such cells lay from about 1.5 eV under measured ones (SiO₂ and AlN) to about 1 over (Nb₂O₅), so whether a level near an edge is in a real film's gap isn't settled.", "check_against_measurements": "In HSE06, eleven vertical levels in amorphous oxides were 0.9 eV from measured absorption, photoemission and detrapping energies (root mean square), which misses our bar of 0.6, though an absorption also has the attraction that these leave out. The error in a change was 1.2 eV, against 2.1 for predicting none. HSE06's thermodynamic levels in two silicate glasses failed against redox potentials in melts: under 80% of pairs were in order, and changes were worse than predicting none. A melt compensates each charge and these cells don't, and the errors follow the defect's charge, by about 1 eV for each unit.", "warnings": ["Some of these results are doubtful; see the notes after them."], "definitions": "A level is the Fermi level at which two relaxed charges are equal in energy, whatever barrier lies between them. A vertical level keeps the atoms of its first charge, and has no attraction between electron and hole. Each method's edges are its own highest filled and lowest empty levels of the same cell with nothing added. They can be tail states, and they and the film's own traps can lie on the miscoordinated atoms that a fast quench leaves. U is the level at which a charge gains an electron less that at which it loses one. It is given only at sites where every carrier is on or beside the defect, and the spin on the Pd changes in both steps with no bond between anions made or broken, so its mean needn't be the difference of the mean levels. A carrier counts as spread if under about half of it lies in a sphere of 15 atoms' volume. So small a cell can't hold a shallow, hydrogen-like state. A state with no unpaired electron is spin-restricted. Each method has its own state of each charge, which is the lowest that it found, except that one with a spread carrier has to be 0.7 eV lower to count, and one with a carrier trapped elsewhere 0.5 eV. Charges that weren't tried can be lower, as the film itself can trap further carriers. A bond is any contact within 0.45 Å of the covalent radii's sum that no third atom bridges at over 80°. Formation energies have the Fermi level at the method's own valence edge, and exchange atoms with fcc Pd and Si. They leave out what the glass itself gained, where undoing the defect shows a gain. If the Pd held all the change, its formal valence would be the charge plus 4. An atom's spin or share is that in its Voronoi cell.", "charges_tried": ["+1", "0", "−1", "−2"], "charges_left_out_as_too_large_for_the_cell": ["−3", "−4"], "site": "3 of 6", "place_angstrom": [4.03, 0.35, 10.66], "bonds_of_the_Si_that_was_there_in_r2scan": "O at 1.60, O at 1.60, O at 1.61, O at 1.62 Å", "the_host_cells_atoms_by_number_of_bonds_in_r2scan": {"O": {"2": 72}, "Si": {"4": 36}}, "structure_before_relaxing_made_from_the_r2scan_host": {"lattice_angstrom": [[11.573, 0.278, -0.173], [0.278, 11.647, -0.398], [-0.173, -0.398, 12.012]], "positions_angstrom": {"O1": [11.55, 1.8, 0.83], "O2": [6.22, 11.76, 7.34], "O3": [9.06, 4.94, 7.55], "O4": [9.46, 1.67, 4.5], "O5": [2.82, 9.29, 10.07], "O6": [7.83, 0.16, 9.58], "O7": [5.97, 9.45, 3.18], "O8": [5.04, 8.09, 9.3], "O9": [9.36, 8.62, 0.98], "O10": [10.92, 0.62, 6.37], "O11": [7.13, 5.08, 9.16], "O12": [0.29, 8.32, 0.13], "O13": [6.18, 2.17, 6.28], "O14": [11.46, 4.52, 8.47], "O15": [6.84, 6.25, 6.73], "O16": [9.42, 6.23, 2.07], "O17": [9.95, 2.42, 8.13], "O18": [7.97, 3.73, 5.26], "O19": [4.25, 6.67, 6.3], "O20": [4.4, 7.66, 2.12], "O21": [3.64, 11.32, 11.55], "O22": [7.16, 9.54, 8.37], "O23": [1.06, 10.72, 11.32], "O24": [9.03, 8.34, 3.58], "O25": [0.81, 1.28, 8.5], "O26": [10.84, 4.31, 1.14], "O27": [2.21, 3.88, 9.85], "O28": [11.27, 8.5, 5.04], "O29": [9.69, 3.98, 3.41], "O30": [7.28, 8.12, 10.61], "O31": [9.84, 0.25, 11.17], "O32": [7.1, 7.46, 2.0], "O33": [9.38, 9.54, 9.69], "O34": [6.67, 11.41, 4.75], "O35": [1.03, 6.26, 1.43], "O36": [5.77, 2.05, 1.22], "O37": [2.91, 9.65, 0.79], "O38": [0.55, 5.64, 10.83], "O39": [10.62, 11.47, 8.32], "O40": [3.7, 2.53, 2.79], "O41": [3.81, 9.52, 7.5], "O42": [4.88, 0.26, 3.14], "O43": [10.87, 10.9, 0.81], "O44": [11.3, 9.16, 2.58], "O45": [2.97, 0.24, 9.46], "O46": [2.83, 4.79, 7.46], "O47": [3.2, 2.32, 7.94], "O48": [2.83, 7.27, -0.07], "O49": [8.33, 0.5, 6.56], "O50": [5.54, 6.06, 10.92], "O51": [5.14, 8.74, -0.09], "O52": [2.07, 9.24, 5.57], "O53": [10.55, 3.68, 5.95], "O54": [6.18, 2.53, 3.71], "O55": [4.28, 10.4, 4.9], "O56": [2.76, 7.27, 8.41], "O57": [4.34, 1.89, 10.96], "O58": [8.51, 7.28, 8.47], "O59": [1.81, 7.33, 3.75], "O60": [1.57, 6.69, 6.22], "O61": [5.64, 11.17, 9.85], "O62": [9.91, 10.68, 4.3], "O63": [0.06, 3.0, 11.02], "O64": [4.72, 4.18, 9.17], "O65": [2.75, 4.99, 2.92], "O66": [5.87, 7.0, 4.3], "O67": [11.7, 5.56, 3.37], "O68": [1.82, 3.33, 1.11], "O69": [5.49, 4.56, 5.28], "O70": [2.43, 0.01, 6.89], "O71": [6.23, 3.59, 11.29], "O72": [4.28, 4.17, 0.85], "Si73": [10.28, 3.91, 7.55], "Si74": [9.55, 11.15, 9.48], "Si75": [2.54, 10.13, 11.44], "Si76": [1.23, 6.99, 0.02], "Si77": [10.85, 9.31, 1.02], "Si78": [2.36, 0.97, 8.18], "Si79": [3.82, 8.29, 0.74], "Si80": [5.73, 7.65, 10.69], "Si81": [1.28, 7.89, 5.18], "Si82": [9.57, 0.42, 5.51], "Si83": [10.37, 9.19, 3.91], "Si84": [8.11, 8.6, 9.3], "Si85": [7.85, 5.89, 7.96], "Si86": [3.59, 8.6, 8.82], "Si87": [5.63, 6.13, 5.65], "Si88": [6.75, 11.07, 8.69], "Si89": [8.7, 7.67, 2.13], "Si90": [5.91, 4.7, 10.13], "Si91": [0.65, 4.19, 10.08], "Si92": [2.87, 6.34, 7.09], "Si93": [5.47, 10.8, 3.89], "Si94": [10.89, 1.11, 7.92], "Si95": [5.82, 7.87, 2.92], "Si96": [3.24, 10.19, 6.12], "Si97": [6.72, 0.65, 6.44], "Si98": [0.32, 3.05, 0.6], "Si99": [9.45, 3.27, 4.8], "Si100": [10.43, 5.05, 2.49], "Si101": [5.29, 3.13, 0.09], "Si102": [1.47, 5.98, 2.95], "Si103": [3.26, 3.78, 8.63], "Si104": [3.12, 3.77, 1.92], "Si105": [5.14, 1.8, 2.71], "Si106": [6.44, 3.27, 5.12], "Si107": [11.2, 0.36, 0.21], "Pd108": [4.03, 0.35, 10.66]}}, "gap_in_hse06_ev": 7.48, "gap_in_r2scan_ev": 6.37, "levels": [{"charges": "+1/0", "above_valence_edge_in_hse06_ev": 0.8, "below_conduction_edge_in_hse06_ev": 6.68, "above_valence_edge_in_r2scan_ev": 0.37}, {"charges": "0/−1", "above_valence_edge_in_hse06_ev": 2.92, "below_conduction_edge_in_hse06_ev": 4.55, "above_valence_edge_in_r2scan_ev": 2.29}, {"charges": "−1/−2", "above_valence_edge_in_hse06_ev": 5.4, "below_conduction_edge_in_hse06_ev": 2.08, "above_valence_edge_in_r2scan_ev": 4.61}], "vertical_levels": [{"from_charge": "+1", "to_charge": "0", "above_valence_edge_in_hse06_ev": 1.84, "below_conduction_edge_in_hse06_ev": 5.64}, {"from_charge": "0", "to_charge": "+1", "above_valence_edge_in_hse06_ev": -0.13, "below_conduction_edge_in_hse06_ev": 7.61, "notes_on_hse06": ["Here it lies within the valence band."]}, {"from_charge": "0", "to_charge": "−1", "above_valence_edge_in_hse06_ev": 4.05, "below_conduction_edge_in_hse06_ev": 3.43}, {"from_charge": "−1", "to_charge": "0", "above_valence_edge_in_hse06_ev": 1.87, "below_conduction_edge_in_hse06_ev": 5.6}, {"from_charge": "−1", "to_charge": "−2", "above_valence_edge_in_hse06_ev": 6.52, "below_conduction_edge_in_hse06_ev": 0.96}, {"from_charge": "−2", "to_charge": "−1", "above_valence_edge_in_hse06_ev": 4.31, "below_conduction_edge_in_hse06_ev": 3.17}], "u_by_charge_in_hse06_ev": {"0": 2.13, "−1": 2.47}, "states_in_hse06": [{"charge": "+1", "unpaired_electrons": 1, "carriers": "on or beside the defect", "lowest_of_the_charges_tried_at_fermi_levels": "below 0.80 eV", "formation_energy_in_r2scan_ev": 11.13, "correction_included_in_hse06_ev": 0.53, "bonds_of_the_added_Pd": "O at 1.84, O at 1.85, O at 1.86, O at 1.86 Å", "atoms_with_most_spin": [{"atom": "Pd108", "spin": 0.34}, {"atom": "O61", "spin": 0.27, "from_the_added_atom_angstrom": 1.9, "bonds": "Si at 1.65, Pd at 1.86 Å"}, {"atom": "O57", "spin": 0.24, "from_the_added_atom_angstrom": 1.8, "bonds": "Si at 1.68, Pd at 1.85 Å"}], "other_minima": [{"uncorrected_energy_over_this_in_hse06_ev": 0.09, "unpaired_electrons": 1}, {"uncorrected_energy_over_this_in_hse06_ev": 0.52, "unpaired_electrons": 3}], "unpaired_electrons_tried_in_either_method": [1, 3, 5], "starts": {"HSE06": 7, "r²SCAN": 16}, "largest_force_ev_per_angstrom": 0.028, "relaxed_positions_of_atoms_that_moved_over_0.15_angstrom": {"O3": [8.97, 4.82, 7.52], "O21": [3.79, 11.16, 11.7], "O22": [7.28, 9.43, 8.22], "O27": [2.14, 4.01, 9.81], "O36": [5.54, 2.03, 1.13], "O45": [2.84, 0.19, 9.68], "O47": [3.28, 2.3, 8.14], "O57": [3.84, 2.27, 11.15], "O61": [5.77, 10.86, 9.79], "O65": [2.6, 4.95, 3.18], "O67": [11.58, 5.74, 3.38], "O70": [2.53, 0.02, 7.02], "O71": [6.06, 3.61, 11.33], "O72": [4.25, 4.35, 1.15], "Si88": [6.87, 10.94, 8.56], "Si101": [5.1, 3.34, 0.24], "Si104": [3.03, 3.81, 2.13], "Pd108": [4.31, 0.52, 10.78]}}, {"charge": "0", "unpaired_electrons": 0, "carriers": "on or beside the defect", "lowest_of_the_charges_tried_at_fermi_levels": "above 0.80 eV and below 2.92 eV", "formation_energy_in_r2scan_ev": 11.5, "bonds_of_the_added_Pd": "O at 1.86, O at 1.87, O at 1.91, O at 1.92 Å", "other_minima": [{"uncorrected_energy_over_this_in_hse06_ev": 0.2, "unpaired_electrons": 0}, {"uncorrected_energy_over_this_in_hse06_ev": 0.32, "unpaired_electrons": 2}, {"uncorrected_energy_over_this_in_hse06_ev": 1.1, "unpaired_electrons": 4}], "unpaired_electrons_tried_in_either_method": [0, 2, 4], "starts": {"HSE06": 4, "r²SCAN": 22}, "largest_force_ev_per_angstrom": 0.023, "relaxed_positions_of_atoms_that_moved_over_0.15_angstrom": {"O3": [8.93, 4.76, 7.53], "O4": [9.58, 1.71, 4.41], "O6": [7.83, -0.04, 9.63], "O8": [5.09, 7.94, 9.25], "O21": [3.91, 11.2, 11.66], "O22": [7.35, 9.36, 8.16], "O23": [1.21, 10.81, 11.28], "O27": [2.13, 4.06, 9.81], "O29": [9.61, 4.13, 3.47], "O31": [9.95, 0.13, 11.1], "O33": [9.48, 9.39, 9.63], "O36": [5.56, 2.07, 1.16], "O40": [3.64, 2.54, 2.93], "O45": [2.9, 0.18, 9.66], "O47": [3.2, 2.31, 8.12], "O49": [8.34, 0.62, 6.46], "O57": [3.71, 2.24, 11.24], "O58": [8.57, 7.09, 8.48], "O61": [5.65, 10.64, 9.68], "O65": [2.63, 4.99, 3.2], "O67": [11.59, 5.73, 3.38], "O68": [1.78, 3.39, 1.27], "O70": [2.52, 0.02, 7.03], "O71": [6.0, 3.55, 11.31], "O72": [4.24, 4.36, 1.17], "Si75": [2.67, 10.15, 11.34], "Si84": [8.21, 8.47, 9.21], "Si88": [6.82, 10.83, 8.6], "Si101": [5.0, 3.3, 0.21], "Si104": [3.04, 3.83, 2.15], "Pd108": [4.41, 0.54, 10.69]}}, {"charge": "−1", "unpaired_electrons": 1, "carriers": "on or beside the defect", "lowest_of_the_charges_tried_at_fermi_levels": "above 2.92 eV and below 5.40 eV", "formation_energy_in_r2scan_ev": 13.79, "correction_included_in_hse06_ev": 0.29, "bonds_of_the_added_Pd": "O at 1.93, O at 1.94, O at 1.97, O at 1.98 Å", "atoms_with_most_spin": [{"atom": "Pd108", "spin": 0.59}, {"atom": "O21", "spin": 0.23, "from_the_added_atom_angstrom": 2.0, "bonds": "Si at 1.60, Pd at 1.98 Å"}, {"atom": "O45", "spin": 0.13, "from_the_added_atom_angstrom": 2.0, "bonds": "Si at 1.57, Pd at 1.97 Å"}], "other_minima": [{"uncorrected_energy_over_this_in_hse06_ev": 0.36, "unpaired_electrons": 1}, {"uncorrected_energy_over_this_in_hse06_ev": 0.51, "unpaired_electrons": 3}], "unpaired_electrons_tried_in_either_method": [1, 3], "starts": {"HSE06": 3, "r²SCAN": 21}, "largest_force_ev_per_angstrom": 0.011, "relaxed_positions_of_atoms_that_moved_over_0.15_angstrom": {"O2": [6.35, 11.65, 7.33], "O3": [8.94, 4.73, 7.55], "O4": [9.57, 1.72, 4.4], "O6": [7.87, -0.05, 9.59], "O21": [3.9, 11.27, 11.81], "O22": [7.4, 9.34, 8.15], "O23": [1.24, 10.79, 11.35], "O27": [2.13, 4.03, 9.82], "O29": [9.58, 4.16, 3.49], "O31": [10.01, 0.13, 11.05], "O33": [9.51, 9.38, 9.65], "O36": [5.62, 2.13, 1.21], "O39": [10.61, 11.32, 8.18], "O49": [8.35, 0.62, 6.45], "O57": [3.75, 2.23, 11.25], "O58": [8.61, 7.07, 8.5], "O61": [5.72, 10.6, 9.71], "O65": [2.63, 4.98, 3.18], "O67": [11.6, 5.71, 3.39], "O68": [1.77, 3.38, 1.29], "O71": [6.02, 3.58, 11.33], "O72": [4.24, 4.37, 1.17], "Si74": [9.63, 11.0, 9.42], "Si75": [2.76, 10.22, 11.45], "Si84": [8.23, 8.45, 9.22], "Si88": [6.84, 10.8, 8.61], "Si101": [5.01, 3.29, 0.21], "Si104": [3.05, 3.82, 2.14], "Pd108": [4.52, 0.55, 10.7]}}, {"charge": "−2", "unpaired_electrons": 2, "carriers": "on or beside the defect", "lowest_of_the_charges_tried_at_fermi_levels": "above 5.40 eV", "formation_energy_in_r2scan_ev": 18.41, "correction_included_in_hse06_ev": 1.41, "bonds_of_the_added_Pd": "O at 2.04, O at 2.05, O at 2.07, O at 2.08 Å", "atoms_with_most_spin": [{"atom": "Pd108", "spin": 1.43}, {"atom": "O21", "spin": 0.19, "from_the_added_atom_angstrom": 2.1, "bonds": "Si at 1.56, Pd at 2.07 Å"}, {"atom": "O45", "spin": 0.15, "from_the_added_atom_angstrom": 2.1, "bonds": "Si at 1.55, Pd at 2.08 Å"}], "unpaired_electrons_tried_in_either_method": [0, 2], "starts": {"HSE06": 1, "r²SCAN": 16}, "largest_force_ev_per_angstrom": 0.015, "relaxed_positions_of_atoms_that_moved_over_0.15_angstrom": {"O2": [6.31, 11.61, 7.3], "O3": [8.94, 4.77, 7.48], "O5": [2.97, 9.28, 10.12], "O6": [7.89, -0.03, 9.51], "O8": [5.09, 7.97, 9.2], "O14": [11.3, 4.53, 8.54], "O18": [7.94, 3.58, 5.26], "O21": [3.71, 11.38, 11.84], "O22": [7.45, 9.35, 8.08], "O27": [2.12, 4.08, 9.79], "O29": [9.61, 4.1, 3.46], "O31": [9.92, 0.14, 11.1], "O33": [9.52, 9.4, 9.61], "O36": [5.62, 2.14, 1.2], "O40": [3.61, 2.52, 2.92], "O45": [2.79, 0.12, 9.53], "O57": [3.79, 2.42, 11.16], "O58": [8.63, 7.08, 8.49], "O61": [5.78, 10.53, 9.71], "O65": [2.63, 4.97, 3.18], "O67": [11.6, 5.69, 3.37], "O68": [1.79, 3.41, 1.25], "O71": [6.1, 3.65, 11.37], "O72": [4.3, 4.38, 1.22], "Si74": [9.63, 11.03, 9.41], "Si75": [2.71, 10.24, 11.45], "Si84": [8.24, 8.48, 9.18], "Si88": [6.84, 10.79, 8.6], "Si101": [5.04, 3.32, 0.18], "Si104": [3.08, 3.83, 2.12], "Pd108": [4.48, 0.56, 10.66]}}], "notes_on_the_results": {"warnings": ["HSE06 often shares a hole between two O in silica, as at five of our six sites of Al there, where spin resonance finds it on one."]}}